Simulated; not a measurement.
{"formula": "Mg5ZnO6", "space_group": "C2/m", "property": "Bader charges", "method": {"name": "r²SCAN, with Bader's analysis of the density", "program": "our DFT code", "known_error": "In our tests on over 100 crystals, our DFT code's and VASP's mean charges of an element differed by 0.01 e in the median, and by about 0.3 e at most, in perchlorates, where our DFT code's match a calculation with all the electrons."}, "notes": ["A Bader charge is not an oxidation state: in a salt it's usually smaller, and in an alloy it also counts how the atoms share the space.", "Our own script averages the atoms' charges, and gives any maximum of the density on a bond between two like atoms of a non-metal or metalloid to those atoms.", "The remaining notes are on the crystal's structure and ground state.", "The gap in r²SCAN is typically 20 to 30% too narrow, by our tests."], "structure": {"cell": {"a": 5.164, "b": 8.94, "c": 5.163, "beta": 109.51}, "sites": [["Mg", "2a", 0, 0, 0], ["Mg", "4g", 0, 0.3346, 0], ["Mg", "4h", 0, 0.1669, 0.5], ["Zn", "2d", 0, 0.5, 0.5], ["O", "4i", 0.2467, 0, 0.7535], ["O", "8j", 0.2472, 0.1687, 0.2479]], "relaxed_in": "r²SCAN", "starting_structure": "a calculated one from the Alexandria database"}, "values": {"mean_charges_e": {"Mg": 1.75, "Zn": 1.3, "O": -1.67}, "mean_basin_volumes_Å3": {"Mg": 4.5, "Zn": 8.6, "O": 13.6}}, "ground_state": {"method": "r²SCAN", "program": "our DFT code", "energy_above_hull_meV_per_atom": 15, "magnetic_order": "none"}, "run_times": {"this_property": ["Our DFT code, r²SCAN single point with Bader charges (12 atoms, 7×7×7 k-mesh): 17 s on 4 vCPUs (AMD EPYC)."]}}